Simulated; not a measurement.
{"formula": "SrPbSn2Cl8", "space_group": "P-1", "property": "orbital make-up of the electronic states", "method": {"name": "r²SCAN+rVV10, with Löwdin's projections of the states", "program": "our DFT code", "known_error": "In our tests on 61 crystals, our DFT code and VASP agreed within 0.05 eV on a centre and 1 point on a share nine times in ten, but another choice of orbitals often changes a share by 10 to 60% of itself, and typically moves a centre by 0.1 eV, or by 0.3 for an early metal's d and 0.7 for a metal's p."}, "notes": ["Our DFT code projects the states on free atoms' orbitals, made orthogonal by Löwdin's method, and our own script averages over energy, so counts and shares are approximate.", "A shell's centre is the mean energy of the middle 80% of its filled states, over all its element's atoms, and its marks are the means around their 10% and 90% points. Its count includes its share of the bonds, so a formally empty shell has one too.", "Energies are from the valence-band top, and states are counted down to −17 eV. A shell may have gaps between its marks, so its centre is a mean and needn't be a level. Weight in a distant band can pull a mark far out, and the centre too.", "The shares of the highest filled and the lowest empty state are means over any states that are degenerate with them. Those within 0.3 eV can differ, since a flatter band nearby can outweigh that state.", "The rest of the states lies in shells that aren't named, such as most elements' outer s, or in no orbital, as between the atoms. Most metals' empty p shells aren't projected on, so their neighbours' counts and shares take in part of that weight.", "The empty d shell of Sr is projected on for the shares, and not for the counts.", "The d shell of Sr is wide enough to take in part of the neighbours' states, so its weight in the filled states can be too high.", "These states are calculated without spin–orbit coupling, which would split Pb 6p and Sn 5p.", "The remaining notes are on the crystal's structure and ground state.", "Without spin–orbit coupling, the gap in r²SCAN+rVV10 of a halide of Tl or Pb is typically about 10% too narrow.", "With spin–orbit coupling a gap in r²SCAN+rVV10 is usually too narrow, so it needn't be nearer the real one than the gap without."], "structure": {"cell": {"a": 5.961, "b": 6.78, "c": 9.027, "alpha": 89.86, "beta": 89.47, "gamma": 89.69}, "sites": [["Sr", "1a", 0, 0, 0], ["Pb", "1b", 0, 0, 0.5], ["Sn", "2i", 0.5285, 0.495, 0.7493], ["Cl", "2i", 0.2093, 0.8028, 0.749], ["Cl", "2i", 0.2797, 0.8872, 0.2483], ["Cl", "2i", 0.2626, 0.3478, 0.5505], ["Cl", "2i", 0.2632, 0.3501, 0.9534]], "relaxed_in": "r²SCAN+rVV10", "starting_structure": "a calculated one from the Alexandria database"}, "values": {"filled_shells": {"Pb 6s": {"electrons_per_atom": 2.0, "centre_eV": -6.42, "lower_mark_eV": -8.0, "upper_mark_eV": -1.0}, "Pb 6p": {"electrons_per_atom": 1.2, "centre_eV": null, "lower_mark_eV": null, "upper_mark_eV": -2.1}, "Sn 5s": {"electrons_per_atom": 1.9, "centre_eV": -4.2, "lower_mark_eV": -7.7, "upper_mark_eV": -0.2}, "Sn 5p": {"electrons_per_atom": 1.4, "centre_eV": null, "lower_mark_eV": null, "upper_mark_eV": -1.2}, "Cl 3p": {"electrons_per_atom": 5.5, "centre_eV": -2.29, "lower_mark_eV": -3.9, "upper_mark_eV": -1.1}}, "shares_within_0.3_eV_of_the_valence_band_top_percent": {"Cl 3p": 58, "Sn 5s": 30, "Sn 5p": 7, "Pb 6s": 1, "Sr 4d": 1, "Pb 6p": 1, "the rest": 2}, "shares_within_0.3_eV_of_the_conduction_band_bottom_percent": {"Sn 5p": 46, "Pb 6p": 30, "Cl 3p": 7, "Sr 4d": 2, "Sn 5s": 1, "the rest": 14}, "shares_of_the_highest_filled_state_percent": {"Cl 3p": 60, "Sn 5s": 28, "Sn 5p": 8, "Pb 6s": 2, "the rest": 1}, "shares_of_the_lowest_empty_state_percent": {"Sn 5p": 54, "Pb 6p": 25, "Cl 3p": 6, "Sn 5s": 1, "Sr 4d": 1, "the rest": 14}}, "ground_state": {"method": "r²SCAN+rVV10", "program": "our DFT code", "energy_above_hull_meV_per_atom": 66, "magnetic_order": "none"}, "notes_on_the_results": {"notes": ["Part of Pb 6p lies far down, among the s bands, which pull its lower mark down to −14.6 eV, and can pull its centre too, which comes out at −4.82 eV, so neither is given as a value.", "Part of Sn 5p lies far down, among the s bands, which pull its lower mark down to −14.6 eV, and can pull its centre too, which comes out at −4.70 eV, so neither is given as a value."]}, "run_times": {"this_property": ["Our DFT code, r²SCAN+rVV10 single point with density of states, 2 runs (12 atoms, 60 k-points, 480-point k-mesh for the density of states): 63 to 64 s each on 16 vCPUs (Intel Xeon).", "Of these, the runs added for the analysis of the shells (methods run: r²SCAN+rVV10) used 17 vCPU-minutes.", "Of these, the runs added for the analysis of the band edges (methods run: r²SCAN+rVV10) used 17 vCPU-minutes.", "A calculation may also rest on runs that weren't added for it."]}}